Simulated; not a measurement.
{"series": "Capture at the levels of P_C–v_C in 4H-SiC", "what_changes": "the charge", "about": "These values are gathered from the members' own records, and the series may have further members that aren't given here. A pair of members is compared in the methods that have both. The methods disagree on it if two put it in opposite orders, each by more than any stated margin, and it's otherwise too close to tell if one is within that margin. Signs are counted likewise. A percentage is null where the mean size is within the margin. Agreement between methods doesn't show that they're right.", "quantities": [{"quantity": "the level above the valence band, in eV", "methods_and_checks": ["DFT, in supercells of 120 to 224 sites, with the screened hybrid HSE06, r²SCAN with 1/ε∞ of exact exchange (DD-r²SCAN), the middle-range hybrid HISS and plain r²SCAN. Each has its own band edges and its own curves, along the line between the two charges' minima. A small v is a vacancy. HSE06's levels passed their lab check, missing 55 measured ones, mostly in Si, Ge and GaN, by 0.13 eV on average (10% of the gap), while HISS's and r²SCAN's failed it. HSE06's differences within a host missed by 0.14 eV, nearly their own mean size, its only three in oxides were about 0.4 eV too shallow, and no gate oxide or silicon nitride was checked."], "members": [{"member": "(+3/+2)", "note": "It lies on the quasi-cubic site of C and the quasi-cubic site of C. Its own record has further notes.", "HSE06": 0.91, "DD-r²SCAN": 0.99, "HISS": 1.25, "r²SCAN": 0.47}, {"member": "(+2/+1)", "note": "It lies on the hexagonal site of C and the quasi-cubic site of C. Its own record has further notes.", "HSE06": 0.96, "DD-r²SCAN": 1.18, "HISS": 1.28, "r²SCAN": 0.67}, {"member": "(+1/0)", "note": "It lies on the hexagonal site of C and the quasi-cubic site of C. 0 is never the stable charge.", "HSE06": 2.29, "DD-r²SCAN": 2.36, "HISS": 2.66, "r²SCAN": 1.81}, {"member": "(0/-1)", "note": "It lies on the hexagonal site of C and the hexagonal site of C. 0 is never the stable charge. Its own record has further notes.", "HSE06": 2.19, "DD-r²SCAN": 2.32, "r²SCAN": 1.78}]}, {"quantity": "the mean of the two charges' relaxation energies, in eV", "methods_and_checks": ["DFT, in supercells of 120 to 224 sites, with the screened hybrid HSE06, r²SCAN with 1/ε∞ of exact exchange (DD-r²SCAN), the middle-range hybrid HISS and plain r²SCAN. Each has its own band edges and its own curves, along the line between the two charges' minima. A small v is a vacancy. These missed their lab check: 20 in HSE06, mostly in GaN, were too large by 0.17 eV on average (53% of their mean), as an offset and not a factor, though changes within a host were good to 28%."], "members": [{"member": "(+3/+2)", "note": "It lies on the quasi-cubic site of C and the quasi-cubic site of C. Its own record has further notes.", "HSE06": 0.57, "DD-r²SCAN": 0.58, "HISS": 0.63, "r²SCAN": 0.52}, {"member": "(+2/+1)", "note": "It lies on the hexagonal site of C and the quasi-cubic site of C. Its own record has further notes.", "HSE06": 0.6, "DD-r²SCAN": 0.62, "HISS": 0.68, "r²SCAN": 0.55}, {"member": "(+1/0)", "note": "It lies on the hexagonal site of C and the quasi-cubic site of C. 0 is never the stable charge.", "HSE06": 0.58, "DD-r²SCAN": 0.63, "HISS": 0.64, "r²SCAN": 0.58}, {"member": "(0/-1)", "note": "It lies on the hexagonal site of C and the hexagonal site of C. 0 is never the stable charge. Its own record has further notes.", "HSE06": 0.65, "DD-r²SCAN": 0.69, "HISS": 0.77, "r²SCAN": 0.62}], "agreement": {"margin": 0.03, "all methods": {"on_each_member's_sign": {"agree": 4, "disagree": 0}, "on_each_pair's_order": {"disagree": 0}}, "DD-r²SCAN against HSE06": {"on_each_member's_sign": {"agree": 4, "disagree": 0}, "on_each_pair's_order": {"disagree": 0}, "mean_difference": 0.03, "mean_absolute_difference_as_percent_of_the_mean_size": 5.0, "mean_absolute_difference_in_changes_between_members_as_percent_of_their_mean_size": 53.8}, "HISS against HSE06": {"on_each_member's_sign": {"agree": 4, "disagree": 0}, "on_each_pair's_order": {"disagree": 0}, "mean_difference": 0.08, "mean_absolute_difference_as_percent_of_the_mean_size": 13.3, "mean_absolute_difference_in_changes_between_members_as_percent_of_their_mean_size": 76.9}, "r²SCAN against HSE06": {"on_each_member's_sign": {"agree": 4, "disagree": 0}, "on_each_pair's_order": {"disagree": 0}, "mean_difference": -0.0325, "mean_absolute_difference_as_percent_of_the_mean_size": 5.4, "mean_absolute_difference_in_changes_between_members_as_percent_of_their_mean_size": 65.4}}}, {"quantity": "the classical barrier to capturing an electron, in eV, where the level is in the gap and the curves give one under 2.5", "methods_and_checks": ["DFT, in supercells of 120 to 224 sites, with the screened hybrid HSE06, r²SCAN with 1/ε∞ of exact exchange (DD-r²SCAN), the middle-range hybrid HISS and plain r²SCAN. Each has its own band edges and its own curves, along the line between the two charges' minima. A small v is a vacancy. These missed their lab check: half of 16 in HSE06 were 0.12 to 2.3 eV where the measured activation energy is under 0.09, so a high one doesn't show that the real capture is slow."], "members": [{"member": "(+3/+2)", "note": "It lies on the quasi-cubic site of C and the quasi-cubic site of C. Its own record has further notes. HSE06's is 1.5 to 2.3, by where the extension begins. r²SCAN's rests on an extended curve."}, {"member": "(+2/+1)", "note": "It lies on the hexagonal site of C and the quasi-cubic site of C. Its own record has further notes. HSE06's, DD-r²SCAN's, HISS's and r²SCAN's rest on an extended curve."}, {"member": "(+1/0)", "note": "It lies on the hexagonal site of C and the quasi-cubic site of C. 0 is never the stable charge. HSE06's, DD-r²SCAN's, HISS's and r²SCAN's rest on an extended curve.", "HSE06": 0.08, "r²SCAN": 0.05}, {"member": "(0/-1)", "note": "It lies on the hexagonal site of C and the hexagonal site of C. 0 is never the stable charge. Its own record has further notes.", "HSE06": 0.04, "HISS": 0.09, "r²SCAN": 0.01}]}, {"quantity": "the classical barrier to capturing a hole, in eV, where the level is in the gap and the curves give one under 2.5", "methods_and_checks": ["DFT, in supercells of 120 to 224 sites, with the screened hybrid HSE06, r²SCAN with 1/ε∞ of exact exchange (DD-r²SCAN), the middle-range hybrid HISS and plain r²SCAN. Each has its own band edges and its own curves, along the line between the two charges' minima. A small v is a vacancy. These missed their lab check: half of 16 in HSE06 were 0.12 to 2.3 eV where the measured activation energy is under 0.09, so a high one doesn't show that the real capture is slow."], "members": [{"member": "(+3/+2)", "note": "It lies on the quasi-cubic site of C and the quasi-cubic site of C. Its own record has further notes.", "HSE06": 0.05, "DD-r²SCAN": 0.08, "r²SCAN": 0.0}, {"member": "(+2/+1)", "note": "It lies on the hexagonal site of C and the quasi-cubic site of C. Its own record has further notes.", "HSE06": 0.07, "r²SCAN": 0.01}, {"member": "(+1/0)", "note": "It lies on the hexagonal site of C and the quasi-cubic site of C. 0 is never the stable charge. HSE06's and r²SCAN's rest on an extended curve."}, {"member": "(0/-1)", "note": "It lies on the hexagonal site of C and the hexagonal site of C. 0 is never the stable charge. Its own record has further notes. HSE06's is 1.8 to over 2.5, by where the extension begins. DD-r²SCAN's and r²SCAN's rest on an extended curve. In HSE06 the range of the hole's barrier includes an extension from a point at which two orbitals seem to mix, which tends to be too high."}]}]}